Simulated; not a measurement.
{"film": "amorphous In–Ga–Zn oxide (In:Ga:Zn = 2:2:1)", "defect": "a proton", "series": "Protons in whole cells of amorphous In–Ga–Zn oxides, from film to film", "method": "Plane-wave PAW DFT in our DFT code, at the one k-point (¼, ¼, ¼) and at the film's own fixed lattice. r²SCAN found the structures, with the middle of a smooth cutoff at 330 eV in the searches and then at 540 eV. HSE06, DD-PBE0 and HISS are single points at those structures, at 510 eV. DD-PBE0 has 1/ε∞ = 0.278 of exact exchange, by the film's calculated ε∞, and HISS is a double range-separated hybrid. An even number of electrons was relaxed without spin, and then tested for a lower magnetic state in r²SCAN, but not in the hybrids. \"HSE06, relaxed\" has each structure converged again in HSE06. The search alone was at the k-point (½, ½, ½). A site is named by the metals about its O in the perfect film. The proton was relaxed from three starts on every O, and from more on the lower ones, with no anneal of the film. The hydride was relaxed in holes throughout the cell, and again about the lowest. A minimum or a hop wasn't kept if its atoms that move over 0.5 Å are 20 or more, and form a chain across the cell, and so join their own images. A glass can relax for good when it's disturbed. So at low or limiting minima the defect was undone and the film relaxed, and any gain of over 0.05 eV was added back there, and at each minimum that is nearer to that film than to the first. That test can miss a gain, so a low site may still owe some of its depth to one. It can also find a gain that a form hadn't taken, which puts that form too high. At −1, H was also searched throughout the cell as a hydroxyl beside two electrons that metals trap, mostly by drawing two metals together as the O between them made way. That search was at (¼, ¼, ¼), and passed over any form whose undoing left the glass itself lower. Each such form has its own correction for images. It had no hops, so how fast it arises is unknown. The table's energies are r²SCAN single points at 540 eV on the search's structures. An O's lowest minimum may also be one that the search for hops came upon, and the low sites were searched hardest. The cell's lowest were relaxed again at 540 eV. A linear fit of ours, of the hybrids' energies to interatomic distances, then picked any further minima of charge +1 that a hybrid might put under the lowest, and up to three of those were converged too. One was passed over if it lay in another relaxed film, or if its own or a neighbour's undoing showed a gain in r²SCAN, or by that fit one of over half its depth in a hybrid. No value is the fit's. A formation energy has the Fermi level at the same method's conduction edge, with the atoms at rest, counts O from ½O₂ and H from ½H₂, and has Kumagai and Oba's correction for a charge's images, as the mean over the cell's converged structures at that charge. The level is the Fermi level at which the lowest forms that were found at the two charges tie, wherever they lie in the cell. It's counted from that edge, so one in the gap is negative. Lengths, charges and harmonic wavenumbers are r²SCAN's. In, Ga and Zn count as bonded to O within 2.65, 2.35 and 2.5 Å, and to H within 2.45, 2.2 and 2.25. A bond to O is broken or made if it passes that by 0.15 Å on both sides.", "film's_making": "The film is modelled by 8 cubic, periodic and stoichiometric cells of 168 atoms, with no surface and no hydrogen of their own. A learned potential cooled each from a melt, at 10 K/ps from 1,900 to 700 K, at no pressure. r²SCAN relaxed the cells to zero pressure, though a cube keeps a shear stress of about 1 GPa, and aged them: it put a vacancy (neutral, and +2) or a proton at each O, or a hydride beside each metal atom, relaxed, undid that and relaxed again, and kept any form that was over 0.04 eV lower with no O–O or metal–metal bond. A wider search can still find lower ones. A sputtered or ALD film isn't made so, and its structure may differ.", "known_errors": "In six cells of different compositions, r²SCAN's search for the proton went on with more starts at every O and about 70% more hops, which lowered the lowest site in one, by 0.06 eV. An anneal by a learned potential, of 32 ps at up to 900 K, then led to a deeper site in two, by 0.12 and 0.18 eV (9 and 15% of the long-range barrier), or in all six, by up to 0.5, if changes that span the cell count. None of those cells was of lowered density. Some of a site's depth in a hybrid may be a gain of the film's that r²SCAN lacks. The remaining tests were of defects at single sites in such films. Forms in five compositions were relaxed again in cells eight times as large, in r²SCAN at the lower cutoff and with no new search. Some bare vacancies then gave their electrons to the band, and fell by 0.4 to 1.5 eV (30% of r²SCAN's gap or more), so the small cell can hold forms that a film wouldn't. They were all three neutral ones whose filled level lay within 0.3 eV of the conduction edge, three of 13 from there to 0.7, and seven of nine at +1 within 0.6, but none of 13 deeper forms. With electrons kept at the defect, 39 levels moved by 0.05 eV (root mean square; 4% of that gap), and 81 formation energies by 0.06, but 20 others, in which more than five atoms move over 0.5 Å, by 0.18 (15%). At the same structures, 16 r²SCAN levels differed in VASP by 0.04 eV, and 40 formation energies by 0.07 (root mean squares; 3 and 5% of the gap). From each method's conduction edge, 29 levels lay on average 0.57 eV higher in r²SCAN than in the RPA with G₀W₀'s edge, and 0.40 higher in HSE06 (19 and 14% of G₀W₀'s gap). DD-PBE0's and HISS's differed from the RPA's by 2 and 5% of it (root mean squares), though their gaps are 17% wider. Those tests were made before the hydroxyl was searched at −1. With about twice the starts its energy stayed within 0.05 eV at 17 of 24 sites, fell at six, by up to 0.3 eV (about 25% of r²SCAN's gap), and rose at one, by 0.4. A site then also starts from the whole cell's other minima, which lowered about one in eight, by a median of 0.3 eV and up to 1.2. Others may be missed by as much. In cells eight times as large, 20 forms with two electrons trapped beside one H were relaxed again too. Five of the nine whose filled level lay over r²SCAN's conduction edge or within 0.3 eV of it gave them to the band, but none of 11 deeper ones. With their electrons kept, their levels moved by 0.05 eV (root mean square; 3% of r²SCAN's gap). With the hydroxyl, 13 r²SCAN levels differed in VASP by 0.02 eV (2% of the gap), and 11 lay on average 0.57 eV over the RPA's, HSE06's 0.36 over, DD-PBE0's 0.04 under and HISS's 0.06 over (19, 12, 1 and 2% of G₀W₀'s gap). The correction for images puts its whole charge at the H, which by a model of two point charges lowers its level by about 0.02 eV.", "lab_check": "We found no measured thermodynamic level or formation energy of this defect in an amorphous film, so those and their trends with composition are unchecked. r²SCAN and HSE06 make H a shallow donor in crystalline ZnO, In₂O₃ and β-Ga₂O₃, as H or muonium is observed to be, while DD-PBE0 and HISS put its (+1/−1) level 0.3 eV under β-Ga₂O₃'s conduction edge. In dense amorphous InGaZnO₄ each method makes the lowest H⁺ stabler than the lowest H⁻ up to the conduction edge, in all eight cells, and in HSE06 no neutral atom was stable at any of 58 sites, as measured carriers and muons imply. A hydroxyl beside two trapped electrons, which was searched after that check, is stabler than the cell's lowest H⁺ at the edge in one of them in DD-PBE0 and HISS, and in none in r²SCAN or HSE06. With no bar set, H⁻'s filled level there (at the 50 or so sites where it stood out from the valence band) was on average 27% shallower in HSE06 than a measured state that grows with H but may be OH's, and 3 to 6% deeper in HISS and DD-PBE0. Five of hydrogen's harmonic wavenumbers in crystalline ZnO and In₂O₃ were 5.3% from measured ones in r²SCAN (root mean square, with the stretches' anharmonicity taken out), which just misses our bar of 5%. HSE06's gap of amorphous InGaZnO₄ is 21% under measured ones, and DD-PBE0's and HISS's are 8 to 9% over.", "cell": {"name": "cell 6", "atoms": "In28 Ga28 Zn14 O98", "side_Å": 13.03, "film's_density_g/cm³": 5.88, "defects_per_cm³": "5e+20"}, "table_in_r²SCAN": {"columns": "the O and its metals; and at its lowest minimum, H's distances to that O and to the next in Å, the furthest move of an atom of the film in Å, and the energy. Energies are in eV, over the table's lowest.", "rows": ["70 InGa2Zn 0.973 2.26 0.5 1.41", "71 Ga2Zn2 0.971 2.26 1.8 0.63", "72 InGa2 0.986 1.69 1.0 0.51", "73 InGa2Zn 0.976 1.93 0.6 0.80", "74 In2Zn2 1.003 1.70 0.5 1.21", "75 InGaZn 0.981 2.06 0.2 0.45", "76 InGa2Zn 1.004 1.60 0.7 0.98", "77 In2Ga 1.003 1.54 1.0 0.50", "78 In2Ga 1.030 1.58 0.7 1.00", "79 In3 0.991 1.89 0.7 1.21", "80 In3 0.983 2.20 0.7 0.86", "81 InGa2 0.990 1.84 0.6 1.23", "82 In2Ga 1.008 1.59 1.1 0.37", "83 InGa2 0.982 2.26 0.4 1.48", "84 InGa2 1.025 1.50 0.6 0.91", "85 In3Zn 0.973 2.51 0.9 1.30", "86 InGaZn 0.980 1.96 1.4 0.59", "87 In2Ga 0.989 2.15 0.3 1.23", "88 InGaZn 0.978 2.06 1.8 0.13", "89 InGa3 0.982 1.95 0.5 1.06", "90 In3Zn 0.968 2.05 0.4 1.15", "91 InGa2 0.991 1.67 1.2 0.72", "92 In2Ga 0.979 2.23 0.7 1.66", "93 In2Ga 0.974 2.26 0.4 0.76", "94 In2Ga2 1.020 1.67 0.4 1.72", "95 In4 1.008 1.64 0.8 1.49", "96 InGaZn2 0.969 2.43 1.5 0.62", "97 Ga2Zn 1.000 1.84 0.3 1.36", "98 In2Ga 0.999 1.70 0.4 0.95", "99 InGa2 0.969 2.44 0.5 1.16", "100 InGaZn2 0.970 2.74 1.2 0.87", "101 InGaZn2 0.974 2.15 0.7 0.88", "102 InGaZn 1.007 1.55 1.0 1.20", "103 In2Ga 0.975 2.25 1.9 0.95", "104 InGa2Zn 1.016 1.58 1.4 0.69", "105 InGa2 1.003 1.70 0.9 0.88", "106 In2Ga 1.047 1.45 0.4 0.29", "107 Ga3 0.971 2.60 0.8 1.87", "108 In2Ga 1.005 1.55 0.6 0.76", "109 In3Zn 1.081 1.40 0.7 0.75", "110 In2GaZn 0.986 2.03 0.9 1.24", "111 In2Ga 1.057 1.42 0.3 0.91", "112 InGaZn 0.978 2.01 0.9 1.25", "113 Ga2Zn 1.017 1.72 0.6 0.97", "114 InGaZn 0.977 1.88 1.4 0.64", "115 InGaZn 0.971 2.39 0.2 0.97", "116 InGa2 0.968 2.42 0.6 1.12", "117 In2Ga 0.996 1.85 0.7 1.07", "118 GaZn2 0.982 2.04 1.8 0.54", "119 InGaZn 0.998 1.77 1.3 0.65", "120 InGa2 0.979 1.97 0.6 1.74", "121 In2Ga 0.973 2.27 1.2 0.89", "122 In3Ga 0.971 2.18 0.9 0.86", "123 In2Ga 0.980 1.99 2.1 0.42", "124 InGa2 0.971 2.45 0.7 1.11", "125 InGaZn 0.991 1.67 1.1 0.72", "126 In3Zn 0.977 1.81 1.3 0.63", "127 In2Ga 1.055 1.42 0.5 0.29", "128 In2Ga2 1.036 1.50 0.8 0.97", "129 InGaZn 0.972 2.55 0.2 0.77", "130 Ga3 0.980 1.90 0.5 1.09", "131 InGaZn2 1.019 1.58 1.8 0.56", "132 In2GaZn 0.971 2.39 0.5 1.16", "133 In2GaZn 0.990 1.70 0.7 0.68", "134 InGaZn 0.974 2.24 0.2 1.22", "135 In2Ga 0.979 1.89 0.9 0.49", "136 In2Zn 0.997 1.74 0.7 0.82", "137 In3Ga 0.992 1.68 0.4 1.01", "138 Ga2Zn 0.997 1.73 0.5 0.37", "139 InGa2Zn 1.026 1.51 0.5 0.92", "140 In2Ga2 0.978 1.92 0.8 1.29", "141 In3Zn 0.974 2.30 1.5 0.63", "142 Ga2Zn2 0.993 1.68 0.4 0.29", "144 In2Zn 0.984 1.85 0.5 0.00", "145 InGa2Zn 1.013 1.47 0.7 0.95", "146 GaZn2 0.982 1.87 1.6 0.44", "147 In3Ga 1.027 1.56 0.9 1.20", "148 In2Ga 0.971 2.45 0.4 1.09", "149 In2Ga2 0.997 1.80 0.6 1.58", "150 InGa2Zn 1.026 1.57 1.7 1.10", "151 In3Zn 1.014 1.62 1.5 1.11", "152 InGa2 0.970 2.61 0.4 1.28", "153 InGaZn2 0.976 2.17 1.6 0.69", "154 InGaZn2 0.983 1.73 1.4 0.73", "155 In2Ga 0.973 2.49 0.7 0.62", "156 InGaZn2 0.999 1.80 1.9 0.43", "158 In2GaZn 0.976 1.92 0.5 0.60", "159 In2Ga 0.970 2.34 0.4 1.35", "160 In2Zn 0.978 2.14 0.4 0.51", "161 Ga2Zn 0.998 2.01 0.4 1.29", "162 In2Ga 0.972 2.44 0.3 0.98", "163 In2GaZn 0.975 2.17 0.6 0.59", "164 In2Zn 0.974 2.40 0.4 0.99", "165 InGa2 0.978 2.12 0.3 1.50", "166 Ga2Zn 0.995 1.65 1.3 0.54", "167 In2Ga 0.977 1.96 0.8 0.59"], "mean_eV": 0.91, "standard_deviation_eV": 0.37, "mean_by_metals_eV": {"In2Zn": "0.58 at 4 sites", "InGaZn2": "0.68 at 7 sites", "InGaZn": "0.78 at 11 sites", "In2Ga": "0.82 at 21 sites", "In2GaZn": "0.85 at 5 sites", "Ga2Zn": "0.91 at 5 sites", "In3Zn": "0.93 at 6 sites", "InGa2Zn": "0.98 at 7 sites", "In3Ga": "1.02 at 3 sites", "InGa2": "1.14 at 12 sites", "In2Ga2": "1.39 at 4 sites"}}, "O_on_which_no_minimum_was_kept": {"In2GaZn": 1, "InGa2": 1}, "cell's_gap_eV": {"r²SCAN": 1.48, "HSE06": 2.6, "DD-PBE0": 3.57, "HISS": 3.51, "HSE06, relaxed": 2.67}, "lowest_at_charge_+1": [{"site": "O 144 (In2Zn)", "its_metals_in_the_perfect_film_(and_how_many_O_each_has)": "Zn at 1.89 Å (4 O), In at 2.03 Å (5 O), In at 2.17 Å (6 O)", "hydrogen_is": "a hydroxyl", "hydrogen": [{"nearest_O_Å": 0.984, "next_O_Å": 1.85, "between_those_O_Å": 2.82, "nearest_O's_metals": "Zn at 1.99 Å (4 O), In at 2.12 Å (6 O), In at 2.55 Å (6 O)", "Bader_charge_e": 0.62}], "H's_wavenumbers_cm⁻¹": [3345, 1014, 844], "film's_change": {"furthest_move": "Zn by 0.47 Å", "bonds_broken": "1 Zn–O"}, "atoms_within_3.5_Å_xyz": "H 0.00 0.00 0.00; O 0.78 0.08 -0.59; O -1.42 -0.52 1.07; Zn 0.42 -1.05 -2.19; Zn -2.24 -1.49 -0.44; Ga -2.18 1.11 1.29; O -0.68 -2.36 -1.28; In 1.76 1.93 -0.92; In 2.61 -0.81 0.95; O 1.25 -0.35 2.59; O -1.71 2.45 0.09; O 1.84 -2.61 0.27; O 2.90 1.21 0.69; In -0.64 -1.34 2.94; Zn 1.32 1.64 2.58; O -3.01 -0.21 -1.62; O -1.11 1.89 2.63; O 1.06 3.11 1.18", "formation_energy_eV": {"r²SCAN": -1.31, "HSE06": -1.11, "DD-PBE0": -0.71, "HISS": -0.81, "HSE06, relaxed": -1.07}}, {"site": "O 88 (InGaZn)", "its_metals_in_the_perfect_film_(and_how_many_O_each_has)": "Ga at 1.89 Å (4 O), Zn at 2.00 Å (4 O), In at 2.12 Å (5 O)", "hydrogen_is": "a hydroxyl", "hydrogen": [{"nearest_O_Å": 0.978, "next_O_Å": 2.06, "between_those_O_Å": 2.97, "nearest_O's_metals": "Ga at 1.91 Å (4 O), In at 2.16 Å (5 O)", "Bader_charge_e": 0.61}], "H's_wavenumbers_cm⁻¹": [3501, 1067, 667], "film's_change": {"furthest_move": "O by 1.75 Å", "move_over_0.5_Å": "5 O, 1 Zn and 1 In", "bonds_broken": "3 In–O and 4 Zn–O", "bonds_made": "2 In–O and 2 Zn–O"}, "atoms_within_3.5_Å_xyz": "H 0.00 0.00 0.00; O 0.21 0.34 0.89; O -0.56 -1.48 -1.32; Ga 1.83 1.34 0.92; O -0.19 2.46 -1.06; In -1.54 0.70 2.12; In -0.47 -2.81 0.26; O 2.53 1.16 -0.76; Zn -2.04 1.90 -0.96; Ga 1.08 1.80 -2.21; O 1.22 0.09 -2.91; O -2.76 -0.83 1.33; O 1.32 -2.54 1.76; Zn -2.17 -1.03 -2.47", "formation_energy_eV": {"r²SCAN": -1.18}, "notes": ["Here or in a minimum beside it the film itself has relaxed for good, for which 0.33 eV, from the search, was added to every method's energy."]}], "lowest_H⁻_at_charge_−1,_from_173_starts": [{"hydrogen_is": "H on metal", "hydrogen": [{"nearest_O_Å": 2.526, "its_metals": "In at 1.78 Å (4 O), In at 2.04 Å (4 O)", "Bader_charge_e": -0.43}], "H's_wavenumbers_cm⁻¹": [1654, 1010, 498], "film's_change": {"furthest_move": "O by 1.00 Å", "move_over_0.5_Å": "3 O", "bonds_broken": "1 In–O and 2 Ga–O", "bonds_made": "1 In–O"}, "atoms_within_3.5_Å_xyz": "H 0.00 0.00 0.00; In -1.41 -1.06 0.16; In -0.06 1.70 1.12; O 1.84 1.71 0.28; O -1.56 0.42 2.09; O 2.29 -1.37 -0.04; O -0.55 -2.27 -1.43; O -1.29 2.40 -0.35; Ga 1.28 -2.16 -1.45; In 2.65 0.48 -1.15; O 1.32 -0.48 2.66; O -3.08 -0.07 -0.55; O 1.91 -0.82 -2.60; Ga 2.41 -1.68 1.78; Zn -0.54 -0.71 3.36; O -1.74 -2.88 0.95", "formation_energy_eV": {"r²SCAN": 0.61, "HSE06": 0.48, "DD-PBE0": 0.07, "HISS": 0.13, "HSE06, relaxed": 0.45}}, {"hydrogen_is": "H on metal", "hydrogen": [{"nearest_O_Å": 2.689, "its_metals": "Zn at 1.64 Å (3 O), In at 1.88 Å (5 O)", "Bader_charge_e": -0.45}], "H's_wavenumbers_cm⁻¹": [1737, 861, 480], "film's_change": {"furthest_move": "O by 1.57 Å", "move_over_0.5_Å": "5 O", "bonds_broken": "1 In–O, 1 Ga–O and 1 Zn–O", "bonds_made": "2 In–O"}, "atoms_within_3.5_Å_xyz": "H 0.00 0.00 0.00; Zn -0.77 0.93 1.11; In 1.25 -1.39 -0.22; O -0.26 1.84 -1.94; O 1.11 -0.89 -2.36; O -2.01 -0.52 -1.83; O 0.34 -2.40 1.41; Ga -1.97 1.33 -1.49; O -0.31 0.34 2.83; O 0.15 2.74 0.98; O -2.48 1.64 0.28; O 3.02 -0.36 0.13; O 0.08 -2.88 -1.34; Ga -0.69 -1.52 -2.80; Ga 0.48 3.22 -0.84; In 1.55 1.07 -2.92", "formation_energy_eV": {"r²SCAN": 0.66, "HSE06": 0.45, "DD-PBE0": -0.02, "HISS": -0.14, "HSE06, relaxed": 0.42}}], "level_(+1/−1)_with_H⁻_alone_at_−1,_from_the_conduction_edge_eV": {"r²SCAN": 0.96, "HSE06": 0.78, "DD-PBE0": 0.35, "HISS": 0.34, "HSE06, relaxed": 0.74}, "methods_agree_on_its_sign": true, "lowest_hydroxyls_beside_two_trapped_electrons_at_charge_−1,_from_367_starts": [{"hydrogen_is": "a hydroxyl", "hydrogen": [{"nearest_O_Å": 0.968, "next_O_Å": 2.2, "between_those_O_Å": 3.15, "nearest_O's_metals": "Zn at 2.08 Å (5 O), In at 2.11 Å (6 O)", "Bader_charge_e": 0.58}], "trapped_electrons": {"of_the_highest_filled_level": "Ga with 3 O has 24% (and gains 0.75 e), Zn with 3 O has 21% (and gains 0.44 e)", "closest_of_those_metals": "Ga–Zn at 2.47 Å, against 3.03 in the perfect film"}, "H's_wavenumbers_cm⁻¹": [3680, 945, 557], "film's_change": {"furthest_move": "O by 2.23 Å", "move_over_0.5_Å": "6 O, 1 In, 1 Ga and 2 Zn", "bonds_broken": "1 In–O, 1 Ga–O and 4 Zn–O", "bonds_made": "2 In–O and 2 Zn–O"}, "atoms_within_3.5_Å_xyz": "H 0.00 0.00 0.00; O -0.44 -0.81 -0.28; O 0.98 1.97 0.12; Zn -2.06 -1.03 1.01; O -1.98 0.95 1.24; In 0.23 -1.56 -2.14; Zn -1.15 2.48 0.41; Ga 1.67 1.67 -1.64; O 1.86 -0.11 -2.22; Zn 2.75 1.44 0.97; O 0.18 2.06 -2.74", "formation_energy_eV": {"r²SCAN": 0.08, "HSE06": 0.02, "DD-PBE0": -0.34, "HISS": -0.13, "HSE06, relaxed": -0.04}, "notes": ["The film doesn't go back once this form is undone, but in r²SCAN stays 1.05 eV over where it began, which could hide a gain of its own."]}, {"hydrogen_is": "a hydroxyl", "hydrogen": [{"nearest_O_Å": 0.992, "next_O_Å": 1.65, "between_those_O_Å": 2.61, "nearest_O's_metals": "In at 2.17 Å (5 O), In at 2.30 Å (6 O), In at 2.52 Å (6 O)", "Bader_charge_e": 0.62}], "trapped_electrons": {"of_the_highest_filled_level": "In with 4 O has 24% (and gains 0.73 e), In with 4 O has 14% (and gains 0.39 e)", "closest_of_those_metals": "In–In at 2.74 Å, against 3.36 in the perfect film"}, "H's_wavenumbers_cm⁻¹": [3134, 1077, 956], "film's_change": {"furthest_move": "O by 2.67 Å", "move_over_0.5_Å": "3 O and 2 In", "bonds_broken": "4 In–O, 2 Ga–O and 1 Zn–O", "bonds_made": "2 In–O and 1 Zn–O"}, "atoms_within_3.5_Å_xyz": "H 0.00 0.00 0.00; O -0.82 0.51 0.24; O 1.16 -1.16 -0.09; In -0.71 -2.52 -0.33; Ga 2.05 -0.71 -1.63; In -2.31 0.84 -1.30; O 0.44 -0.03 2.86; In 1.92 -1.15 1.87; O -0.74 0.63 -2.75; In -0.69 2.66 1.03; In -1.69 -0.27 2.47; O -1.28 -2.16 1.68; O 1.87 1.07 -2.14; O -1.50 2.82 -1.10; O -2.33 1.65 1.82; In 0.14 2.48 -2.35", "formation_energy_eV": {"r²SCAN": 0.19, "HSE06": -0.06, "DD-PBE0": -0.47, "HISS": -0.37, "HSE06, relaxed": -0.22}, "notes": ["Converging it again in HSE06 moved an atom by 1.3 Å, to another structure, whose energy is the one given.", "The film doesn't go back once this form is undone, but in r²SCAN stays 0.49 eV over where it began, which could hide a gain of its own."]}, {"hydrogen_is": "a hydroxyl", "hydrogen": [{"nearest_O_Å": 0.981, "next_O_Å": 2.03, "between_those_O_Å": 2.99, "nearest_O's_metals": "Zn at 2.01 Å (4 O), In at 2.14 Å (6 O), In at 2.54 Å (6 O)", "Bader_charge_e": 0.61}], "trapped_electrons": {"of_the_highest_filled_level": "In with 3 O has 23% (and gains 0.73 e), Ga with 3 O has 13% (and gains 0.43 e)", "closest_of_those_metals": "In–Ga at 2.71 Å, against 3.60 in the perfect film"}, "H's_wavenumbers_cm⁻¹": [3439, 986, 797], "film's_change": {"furthest_move": "O by 1.47 Å", "move_over_0.5_Å": "2 O, 1 Zn, 1 Ga and 1 In", "bonds_broken": "1 In–O, 1 Ga–O and 1 Zn–O", "bonds_made": "1 Ga–O"}, "atoms_within_3.5_Å_xyz": "H 0.00 0.00 0.00; O 0.80 -0.03 -0.57; O -1.58 -0.53 1.17; Zn 0.42 -1.17 -2.17; In 1.84 1.82 -0.88; Zn -2.23 -1.55 -0.41; O -0.66 -2.50 -1.25; O 1.27 -0.49 2.56; O -1.86 2.26 0.13; In 2.64 -0.94 0.94; Ga -2.73 0.93 1.16; Zn 1.21 1.51 2.63; O -2.74 -0.32 -1.75; In -0.66 -1.40 2.89; O 1.12 2.98 0.92; O 3.06 1.07 0.68; O 1.84 -2.74 0.29; O -0.78 1.78 2.70", "formation_energy_eV": {"r²SCAN": 0.26, "HSE06": 0.15, "DD-PBE0": -0.23, "HISS": -0.06, "HSE06, relaxed": 0.12}}], "that_level_with_the_lower_of_H⁻_and_a_hydroxyl_beside_two_trapped_electrons_eV": {"r²SCAN": 0.7, "HSE06": 0.52, "DD-PBE0": 0.12, "HISS": 0.22, "HSE06, relaxed": 0.42}, "methods_agree_on_that_one's_sign": true, "notes": ["The defect was undone at 64 minima of charge +1, and gains of up to 0.33 eV were added back at 33 of all 405."], "run_times": ["rough r²SCAN relaxations of a search, in our DFT code, 174 runs (168 to 169 atoms): 116 to 2,908 s each on 4 vCPUs (AMD EPYC, Intel Xeon).", "r²SCAN single points at the search's sites, with the search for lower states, in our DFT code, 4 runs (169 atoms): 87 to 120 s each on one H200.", "r²SCAN single points at the search's sites, with the search for lower states, in our DFT code (169 atoms): 16 s on one H100.", "r²SCAN relaxation and single point, in our DFT code, 4 runs (169 atoms): 13 to 17 s each on one H200.", "single points in HSE06, DD-PBE0, HISS, with the search for lower states, in our DFT code, 14 runs (168 to 169 atoms): 37 to 58 s each on one H200.", "HSE06 relaxation and single point, in our DFT code, 5 runs (168 to 169 atoms): 21 to 29 s each on one H200.", "r²SCAN relaxation and single point, in our DFT code, 7 runs (168 to 169 atoms): 172 to 465 s each on 8 vCPUs (AMD EPYC, Intel Xeon).", "rough r²SCAN relaxations of a search, in our DFT code (168 atoms): 37 s on 8 vCPUs (AMD EPYC).", "single points in r²SCAN, HSE06, DD-PBE0, HISS, with the search for lower states, in our DFT code (168 atoms): 126 s on one H200.", "single points in HSE06, with the search for lower states, in our DFT code (168 atoms): 36 s on one H200.", "the whole cell's rough r²SCAN force constants, by finite differences, in our DFT code, 11 runs (169 atoms): 130 to 170 s each on one H200.", "r²SCAN saddle search and single point, in our DFT code, 9 runs (169 atoms): 15 to 22 s each on one H200.", "HSE06 saddle search and single point, in our DFT code, 9 runs (169 atoms): 29 to 67 s each on one H200.", "the molecule H₂ in each method, in our DFT code (2 atoms): 50 s on one H200.", "r²SCAN saddle search and single point, in our DFT code, 7 runs (169 atoms): 247 to 591 s each on 8 vCPUs (AMD EPYC, Intel Xeon).", "single points in HSE06, DD-PBE0, HISS, with the search for lower states, in our DFT code, 11 runs (169 atoms): 41 to 51 s each on one H100.", "HSE06 saddle search and single point, in our DFT code, 7 runs (169 atoms): 31 to 71 s each on one H100.", "the whole cell's rough r²SCAN force constants, by finite differences, in our DFT code, 7 runs (169 atoms): 146 to 202 s each on one H100.", "HSE06 relaxation and single point, in our DFT code, 4 runs (169 atoms): 25 to 32 s each on one H100.", "r²SCAN force constants by finite differences, in our DFT code, 4 runs (169 atoms): 10 to 15 s each on one H200.", "r²SCAN force constants by finite differences, in our DFT code, 3 runs (169 atoms): 452 to 1,446 s each on 8 vCPUs (AMD EPYC, Intel Xeon)."]}